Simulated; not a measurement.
{"formula": "Cs2NaUCl6", "space_group": "Fm-3m", "property": "infrared spectrum", "method": {"name": "r²SCAN+U (U = 1 eV on uranium), from the harmonic vibrations at Γ and the Born charges, with those charges from Berry phases, and with the electronic permittivity in HSE06", "program": "dft", "known_error": "In our tests of r²SCAN on 200 measured infrared and Raman lines of 41 crystals, half of the frequencies were within 1.6% and nine in ten within 7%, soft ones worst, but no intensity was compared with a measurement; none of those tests was on a magnet."}, "notes": ["In our tests HSE06's electronic permittivity was 5% below the measured one in MnO, and 7 to 25% below PBEsol+U's in four oxides.", "By symmetry, the optical modes are A1g + Eg + 2T2g, seen in Raman spectra alone; 4T1u, seen in infrared spectra alone; and T1g + T2u, seen in neither.", "Only a few kinds of bond are examined in naming a mode's motion, so it may also stretch others.", "The lines are at their harmonic, transverse frequencies, and a negative one is imaginary. Stability away from Γ wasn't calculated. Intensities are areas, averaged over directions and for a mole of the formula as it's written. A relative one has the largest as 100, and is null where symmetry forbids the line. Only the main shares of the kinetic energy are given.", "The values leave out spin–orbit coupling.", "The remaining notes are on the crystal's structure and ground state.", "The ground state's moments on uranium are the spins alone, without the orbital moments that spin–orbit coupling brings. The real moments on uranium, and their order, may be quite different, or they may vanish.", "In our tests on UO₂, CeO₂ and CeF₃, the gap in r²SCAN+U was about 1 to 3 eV too narrow (against the measured gaps in Chen and Kaltsoyannis, J. Phys. Chem. C 126, 11426, 2022; Lukens et al., Chemical Science, 2023; and Itoh et al., Journal of Luminescence, 2009).", "With spin–orbit coupling a gap in r²SCAN+U is usually too narrow, so it needn't be nearer the real one than the gap without.", "r²SCAN+U can choose the wrong magnetic order, or give one to a crystal that really has none."], "caution": "Some of these results are doubtful; see the notes after them.", "values": {"infrared_active_lines": 4, "strongest_line_cm-1": null, "as_calculated_for_the_unstable_structure": {"strongest_line_cm-1": 239, "its_intensity_km_per_mol": 805, "total_intensity_km_per_mol": 1265, "highest_polar_longitudinal_frequency_cm-1": 274, "lines": [{"frequency_cm-1": -27, "symmetry": "T1g", "relative_intensity": null, "raman_active": false, "kinetic_energy": "Cl 100%"}, {"frequency_cm-1": 36, "symmetry": "T2g", "relative_intensity": null, "raman_active": true, "kinetic_energy": "Cs 99%"}, {"frequency_cm-1": 39, "symmetry": "T1u", "relative_intensity": 18, "raman_active": false, "kinetic_energy": "Cs 64%, Cl 20%, U 16%"}, {"frequency_cm-1": 58, "symmetry": "T2u", "relative_intensity": null, "raman_active": false, "kinetic_energy": "Cl 100%"}, {"frequency_cm-1": 83, "symmetry": "T1u", "relative_intensity": 35, "raman_active": false, "kinetic_energy": "Cl 68%, U 29%"}, {"frequency_cm-1": 105, "symmetry": "T2g", "relative_intensity": null, "raman_active": true, "kinetic_energy": "Cl 99%"}, {"frequency_cm-1": 171, "symmetry": "T1u", "relative_intensity": 5, "raman_active": false, "kinetic_energy": "Na 86%", "motion": "stretches Na–Cl"}, {"frequency_cm-1": 225, "symmetry": "Eg", "relative_intensity": null, "raman_active": true, "kinetic_energy": "Cl 100%", "motion": "stretches U–Cl"}, {"frequency_cm-1": 239, "symmetry": "T1u", "relative_intensity": 100, "raman_active": false, "kinetic_energy": "Cl 82%", "motion": "stretches U–Cl and Na–Cl"}, {"frequency_cm-1": 279, "symmetry": "A1g", "relative_intensity": null, "raman_active": true, "kinetic_energy": "Cl 100%", "motion": "stretches U–Cl"}]}}, "structure": {"cell": {"a": 10.972}, "sites": [["Cs", "8c", 0.25, 0.25, 0.25], ["Na", "4a", 0, 0, 0], ["U", "4b", 0.5, 0.5, 0.5], ["Cl", "24e", 0.2495, 0, 0]], "relaxed_in": "r²SCAN+U (U = 1 eV on uranium)", "starting_structure": "a calculated one from the Materials Project"}, "ground_state": {"method": "r²SCAN+U", "program": "dft", "energy_above_hull_meV_per_atom": 0, "magnetic_order": "ferromagnetic", "kind_of_order_is_decided_in_this_method": false}, "notes_on_the_results": {"notes": ["No line or strength counts as a value, since the structure is unstable.", "The Born charges, as means over directions and each element's atoms, are 1.30 for Cs, 1.30 for Na, 3.34 for U and −1.20 for Cl. A line's dipole needn't follow from the mean Born charges, since their principal values run from −1.91 to −0.85 for Cl. A flat surface's strongest phonon polariton, at which the permittivity is −1, lies at 264 cm⁻¹.", "An imaginary frequency means that in r²SCAN+U the crystal would distort along that vibration. Moving the atoms along the vibration at 27i cm⁻¹ would lower the space group to I4/m, R-3 or C2/m, or further, depending on how its components are combined.", "The remaining notes are on the crystal's structure and ground state.", "The magnetic order is undecided, since the lowest states are too close to rank with confidence. The spins lie 7.8 Å or more apart and hardly couple, so they would be paramagnetic at all but the lowest temperatures.", "The gap depends on the order: in r²SCAN+U and on the same k-points, another state, with opposed spins and no net moment, has a gap that is 0.11 eV wider."]}, "run_times": {"this_property": ["r²SCAN+U finite-difference Γ-point phonons with their ground state (10 atoms, 4×4×4 k-mesh, spin-polarised): 3.2 min on 16 vCPUs (Intel Xeon).", "r²SCAN+U single point with Berry-phase polarisation, 7 runs (10 atoms, 4×4×4 k-mesh, spin-polarised): 76 s to 4.2 min each on 4 vCPUs (Intel Xeon), summing to 16 min.", "HSE06 single point (10 atoms, 16 k-points, spin-polarised): 26 s on 16 vCPUs (AMD EPYC).", "HSE06 DFPT permittivity and Born charges with their ground state (10 atoms, 16 k-points, spin-polarised): 2.2 min on 32 vCPUs (Intel Xeon).", "Together these used 3.2 vCPU-hours."]}}